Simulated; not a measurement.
{"formula": "Sr2Ti3O8", "space_group": "C2/m", "property": "Seebeck coefficient against doping and temperature", "of": {"carriers": "electrons"}, "method": {"name": "Boltzmann equation at a constant relaxation time, on r²SCAN's bands with spin–orbit coupling", "program": "The DFT code and BoltzTraP2 26.3.1", "known_error": "In our only tests with gaps over 1 eV in r²SCAN, on three oxides and TiCoSb, whose gaps reach 2.2 eV, it fell short of all 14 measured coefficients, typically by a third."}, "notes": ["BoltzTraP2 interpolated the bands from 332 k-points that symmetry leaves distinct, and misses further points near the edges by about 1 meV.", "Each mass is that of one parabolic band with as many electrons and the same conductivity or Seebeck coefficient.", "The values without an axis are for grains of all orientations side by side. In so low a symmetry the axes are the conductivity's principal ones, which are found anew at each doping and temperature.", "While one sign of carrier conducts, the coefficient depends on how the relaxation time changes with energy, and not on its length. The second set of values has scattering in proportion to the density of states, which in doped crystals missed measurements by more, nearly always falling short, and sometimes had the wrong sign.", "Doping only moves the Fermi level in the static crystal's bands, which is crude at 10²¹ per cm³. Phonon drag and polarons are left out, and whether the crystal can be so doped or so heated isn't calculated.", "The remaining notes are on the crystal's structure and ground state.", "In a wide-gap oxide of Ti, V, Nb, Ta, Mo or W, the gap in r²SCAN is typically 0 to 15% below the measured edge of absorption, by our tests."], "caution": "Some of these results are doubtful; see the notes after them.", "structure": {"cell": {"a": 11.724, "b": 6.137, "c": 5.12, "beta": 110.07}, "sites": [["Sr", "4i", 0.2758, 0, 0.832], ["Ti", "2a", 0, 0, 0], ["Ti", "4h", 0, 0.2652, 0.5], ["O", "4i", 0.0947, 0, 0.3994], ["O", "4i", 0.3988, 0, 0.5316], ["O", "8j", 0.0961, 0.2176, 0.8861]], "relaxed_in": "r²SCAN", "starting_structure": "a calculated one, made by putting other elements into a structure from the Materials Project or the Crystallography Open Database and relaxing it with the learned potential PET-OMat"}, "values": {"net_doping_per_cm3": [1e+18, 1e+19, 1e+20, 1e+21], "seebeck_coefficient_microvolt_per_K": {"300 K": [-703, -505, -310, -129], "600 K": [-780, -582, -384, -191], "900 K": [-816, -618, -419, -222]}, "seebeck_coefficient_with_scattering_by_density_of_states_microvolt_per_K": {"300 K": [-632, -434, -243, -91], "600 K": [-743, -545, -349, -169], "900 K": [-797, -599, -401, -211]}, "seebeck_coefficient_by_axis_microvolt_per_K": {"best conducting": {"300 K": [-705, -507, -312, -135], "600 K": [-788, -590, -392, -199], "900 K": [-822, -624, -426, -228]}, "second": {"300 K": [-693, -495, -299, -109], "600 K": [-754, -556, -358, -161], "900 K": [-795, -597, -398, -203]}, "third": {"300 K": [-720, -522, -325, -135], "600 K": [-767, -568, -370, -168], "900 K": [-788, -590, -391, -189]}}, "conductivity_over_relaxation_time_1e18_per_ohm_m_s": {"300 K": [0.01, 0.1, 1.0, 9.3], "600 K": [0.0085, 0.085, 0.84, 7.8], "900 K": [0.0073, 0.073, 0.73, 6.9]}, "conductivity_over_relaxation_time_by_axis_1e18_per_ohm_m_s": {"best conducting": {"300 K": [0.023, 0.23, 2.2, 20], "600 K": [0.019, 0.19, 1.9, 18], "900 K": [0.017, 0.17, 1.7, 16]}, "second": {"300 K": [0.007, 0.07, 0.69, 5.9], "600 K": [0.0049, 0.049, 0.48, 4.2], "900 K": [0.0037, 0.037, 0.37, 3.3]}, "third": {"300 K": [0.0017, 0.017, 0.17, 1.7], "600 K": [0.0014, 0.014, 0.14, 1.3], "900 K": [0.0011, 0.011, 0.11, 1.0]}}, "fermi_level_above_the_conduction_band_bottom_eV": {"300 K": [-0.14, -0.08, -0.02, 0.06], "600 K": [-0.35, -0.23, -0.11, 0.02], "900 K": [-0.58, -0.4, -0.22, -0.02]}, "conductivity_mass_in_electron_masses": {"300 K": [2.7, 2.7, 2.7, 3.0], "600 K": [3.3, 3.3, 3.4, 3.6], "900 K": [3.9, 3.9, 3.9, 4.1]}, "seebeck_mass_in_electron_masses": {"300 K": [5.1, 5.1, 5.1, 5.0], "600 K": [4.6, 4.6, 4.6, 4.4], "900 K": [4.0, 4.0, 4.0, 3.9]}, "highest_power_factor_over_relaxation_time_1e10_W_per_m_K2_s": {"300 K": 16, "600 K": 29, "900 K": 34}, "doping_at_that_power_factor_per_cm3": {"300 K": 6e+20, "600 K": 1e+21, "900 K": 1e+21}, "seebeck_coefficient_at_that_power_factor_microvolt_per_K": {"300 K": -163, "600 K": -191, "900 K": -222}, "gap_of_these_bands_eV": 3.25}, "ground_state": {"method": "r²SCAN", "program": "dft", "energy_above_hull_meV_per_atom": 46, "magnetic_order": "none"}, "notes_on_the_results": {"notes": ["The bands have a gap of 3.25 eV, against a gap of 3.25 eV without spin–orbit coupling.", "Within 0.3 eV of their bottom, the conduction bands have minima at Γ (one valley) and at a point near k = (0, 0.14, 0.5) (2 valleys, 0.04 eV higher). Here k is in the reciprocal axes of the conventional cell. Valleys with a barrier of under 15 meV between them count as one.", "The highest power factor is sought among the dopings of 10¹⁷ to 10²¹ per cm³ that give the coefficient the carriers' own sign, and leave the Fermi level within 0.5 eV of the gap. At 600 and 900 K it is still rising at one of those limits."]}, "run_times": {"this_property": ["r²SCAN+SOC single point with band energies, 3 runs (13 atoms, 60 k-points): from 10 s (bands at 25 k-points) to 42 s (bands at 282 k-points) on 16 vCPUs (AMD EPYC), summing to 70 s.", "BoltzTraP2, band interpolation and Boltzmann transport (13 atoms, 16 bands, 332 irreducible k-points): 8 s on 4 vCPUs (Intel Xeon).", "BoltzTraP2, band interpolation and search for valleys (13 atoms, 16 bands, 332 irreducible k-points): 4 s on 4 vCPUs (Intel Xeon).", "Together these used 19 vCPU-minutes."]}}